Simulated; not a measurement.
{"formula": "Zr6Pt7Ga16", "space_group": "Fm-3m", "property": "Bader charges", "method": {"name": "r²SCAN, with Bader's analysis of the density", "program": "our DFT code", "known_error": "In our tests on over 100 crystals, our DFT code's and VASP's mean charges of an element differed by 0.01 e in the median, and by about 0.3 e at most, in perchlorates, where our DFT code's match a calculation with all the electrons."}, "notes": ["Sites are numbered by element in the order of the structure's list, and are given only where an element's atoms differ by 0.05 e or more.", "A Bader charge is not an oxidation state: in a salt it's usually smaller, and in an alloy it also counts how the atoms share the space.", "Our own script averages the atoms' charges, and gives any maximum of the density on a bond between two like atoms of a non-metal or metalloid to those atoms.", "Electrons between the atoms, as in an electride, count as an atom's unless the density has a maximum there.", "The values leave out spin–orbit coupling."], "structure": {"cell": {"a": 12.437}, "sites": [["Zr", "24e", 0.3013, 0, 0], ["Pt", "4a", 0, 0, 0], ["Pt", "24d", 0, 0.25, 0.25], ["Ga", "32f", 0.1227, 0.1227, 0.1227], ["Ga", "32f", 0.3459, 0.3459, 0.3459]], "relaxed_in": "r²SCAN", "starting_structure": "a calculated one from the Materials Project"}, "values": {"mean_charges_e": {"Zr": 1.42, "Pt": -1.55, "Ga": 0.15}, "charges_of_unlike_sites_e": {"Pt1": -1.43, "Pt2": -1.57, "Ga1": 0.38, "Ga2": -0.08}, "mean_basin_volumes_Å3": {"Zr": 15.5, "Pt": 22.0, "Ga": 14.6}}, "ground_state": {"method": "r²SCAN", "program": "our DFT code", "energy_above_hull_meV_per_atom": 62, "magnetic_order": "none"}, "run_times": {"this_property": ["Our DFT code, r²SCAN single point with Bader charges (29 atoms, 6×6×6 k-mesh): 25 s on 16 vCPUs (AMD EPYC)."]}}